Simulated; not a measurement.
{"formula": "SrCuGaGe2", "space_group": "I-4m2", "property": "relaxed structure and formation energy", "method": {"name": "r²SCAN", "program": "dft", "known_error": "On alloys and other crystals with few anions or none in our tests, it missed measured formation enthalpies by 0.05 eV per atom and volumes by 1.5% on average. Its competing phases and elements may have used any of our builds. Put on one zero, their energies agreed within 0.13 meV per atom in nine of ten, but about one magnetic run in fifty ended in another state."}, "notes": ["A learned potential took the relaxation's first steps, and DFT finished it. No distortion of lower symmetry was looked for, except any that an order of spins or orbitals brings, so the crystal may be unstable against one.", "The hull is built from a list of measured and predicted phases of these elements, in the same method. Most of those were relaxed by a learned potential and then loosely by DFT, which in a few left the potential's cell as it was.", "In our tests the cohesive energies of 22 transition metals missed by 0.4 eV per atom on average, and a compound carries its elements' errors in proportion.", "The states at the Fermi level are averaged over about 0.1 eV.", "The formation energy is relative to fcc Sr (ferromagnetic in r²SCAN, unlike the real metal; the moments lower that metal by about 8 meV per Sr atom), fcc Cu, α-Ga and diamond Ge.", "Our list of phases has no other structure of this formula, so none was compared."], "values": {"formation_energy_eV_per_atom": -0.368, "energy_above_hull_meV_per_atom": 48, "cohesive_energy_eV_per_atom": 3.63, "band_gap_eV": 0.0, "states_at_fermi_level_per_eV_per_atom": 0.18, "unenhanced_sommerfeld_coefficient_mJ_per_K2_per_mol_of_atoms": 0.42, "density_g_per_cm3": 6.15, "volume_Å3_per_atom": 19.78, "magnetic_order": "none", "dimensions_of_bonding": 3, "is_polar": false, "nearest_neighbours_Å": {"Ge–Ge": 2.52, "Cu–Ge": 2.56, "Ga–Ge": 2.56, "Sr–Ge": 3.34}, "neighbours": {"Sr": "8 Ge at 3.34 Å, 4 Cu at 3.39 Å and 4 Ga at 3.39 Å [2 more Ge at 3.93 Å]", "Cu": "4 Ge at 2.56 Å, 4 Ga at 3.09 Å and 4 Sr at 3.39 Å", "Ga": "4 Ge at 2.56 Å, 4 Cu at 3.09 Å and 4 Sr at 3.39 Å", "Ge": "1 Ge at 2.52 Å, 2 Cu at 2.56 Å, 2 Ga at 2.56 Å and 4 Sr at 3.34 Å [1 more Sr at 3.93 Å]"}, "lowest_mixture_of_other_formulas": [{"formula": "SrCu2Ge2", "space_group": "I4/mmm", "share_of_atoms": 0.464, "formation_energy_eV_per_atom": -0.403, "structure_is_from": "the Materials Project"}, {"formula": "SrGa2Ge3", "space_group": "Cmc2_1", "share_of_atoms": 0.343, "formation_energy_eV_per_atom": -0.362, "structure_is_by_analogy": true}, {"formula": "SrGa4", "space_group": "I4/mmm", "share_of_atoms": 0.107, "formation_energy_eV_per_atom": -0.479, "structure_is_from": "the Materials Project"}, {"formula": "Sr2CuGe3", "space_group": "Fmmm", "share_of_atoms": 0.086, "formation_energy_eV_per_atom": -0.617, "structure_is_from": "Alexandria"}], "energy_above_that_mixture_meV_per_atom": 48}, "structure": {"cell": {"a": 4.367, "c": 10.376}, "sites": [["Sr", "2a", 0, 0, 0], ["Cu", "2c", 0, 0.5, 0.25], ["Ga", "2d", 0, 0.5, 0.75], ["Ge", "4e", 0, 0, 0.3784]], "relaxed_in": "r²SCAN", "before_relaxation": {"source": "a calculated one from the Alexandria database", "space_group": "I-4m2", "cell": {"a": 4.411, "c": 10.546}, "sites": [["Sr", "2a", 0, 0, 0], ["Cu", "2c", 0, 0.5, 0.25], ["Ga", "2d", 0, 0.5, 0.75], ["Ge", "4e", 0, 0, 0.3781]]}}, "notes_on_the_results": {"notes": ["No moments survive from a start with parallel spins.", "Its electrons could fill whole bands, but these overlap the next by at least 0.87 eV."]}, "run_times": {"relaxation_and_ground_state": ["The learned potential PET-MAD, first guess at the structure, which DFT may not use (5 atoms): 12 s on 4 vCPUs (AMD EPYC).", "r²SCAN single point, 4 runs (5 atoms): from 7 s (128 k-points, spin-polarised) to 11 s (864 k-points) on 4 vCPUs (AMD EPYC), summing to 36 s.", "r²SCAN relaxation (5 atoms, 400 k-points, 6 steps): 16 s on 4 vCPUs (AMD EPYC).", "r²SCAN single point with band energies (5 atoms, 512 k-points, bands at 199 k-points): 20 s on 4 vCPUs (AMD EPYC).", "Together these used 5.6 vCPU-minutes."]}}